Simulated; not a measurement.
{"formula": "Sr4Ni3O9", "space_group": "P321", "property": "orbital make-up of the electronic states", "method": {"name": "r²SCAN+U (U = 2.4 eV on Ni), with Löwdin's projections of the states", "program": "our DFT code", "known_error": "In our tests on eleven compounds of Cr to Ni, VASP's U, which acts on other orbitals than our DFT code's, gave the d states 1 to 9 points more of the valence edge, in one made the lowest empty state another band's, and moved the d states' centre up by up to 0.4 eV and the anion's p down by up to 0.6 in the five where those were compared, while another choice of orbitals often changes a share by 10 to 60% of itself."}, "notes": ["Our DFT code projects the states on free atoms' orbitals, made orthogonal by Löwdin's method, and our own script averages over energy, so counts and shares are approximate.", "A shell's centre is the mean energy of the middle 80% of its filled states, over all its element's atoms, and its marks are the means around their 10% and 90% points. Its count includes its share of the bonds, so a formally empty shell has one too.", "What a shell has below the lowest energy that is counted, as in the 2s bands of N, O and F, is left out, so its count can be short.", "Energies are from the valence-band top, and states are counted down to −12 eV. A shell may have gaps between its marks, so its centre is a mean and needn't be a level. Weight in a distant band can pull a mark far out, and the centre too.", "The U lowers the filled states of the shell that it acts on and raises the empty ones, so these figures depend on its size.", "The shares of the highest filled and the lowest empty state are means over any states that are degenerate with them. Those within 0.3 eV can differ, since a flatter band nearby can outweigh that state.", "The rest of the states lies in shells that aren't named, such as most elements' outer s, or in no orbital, as between the atoms. Most metals' empty p shells aren't projected on, so their neighbours' counts and shares take in part of that weight.", "The empty d shell of Sr is projected on for the shares, and not for the counts.", "The d shell of Sr is wide enough to take in part of the neighbours' states, so its weight in the filled states can be too high.", "The remaining notes are on the crystal's structure and ground state.", "In our tests on oxides of divalent Mn or Ni, the gap in r²SCAN with a U was mostly too narrow, by up to 1.8 eV.", "r²SCAN+U can choose the wrong magnetic order, or give one to a crystal that really has none."], "caution": "The crystal's structure or ground state is in some doubt; see the notes after the results.", "values": {"filled_shells": {"Ni 3d": {"electrons_per_atom": 8.0, "centre_eV": -3.57, "lower_mark_eV": -5.5, "upper_mark_eV": -1.1}, "O 2p": {"electrons_per_atom": 5.1, "centre_eV": -2.34, "lower_mark_eV": -4.9, "upper_mark_eV": -0.6}}, "shares_within_0.3_eV_of_the_valence_band_top_percent": {"O 2p": 70, "Ni 3d": 26, "Sr 4d": 2, "the rest": 2}, "shares_within_0.3_eV_of_the_conduction_band_bottom_percent": {"Ni 3d": 46, "O 2p": 45, "Sr 4d": 4, "the rest": 5}, "shares_of_the_highest_filled_state_percent": {"O 2p": 73, "Ni 3d": 24, "Sr 4d": 1, "the rest": 1}, "shares_of_the_lowest_empty_state_percent": {"Ni 3d": 46, "O 2p": 43, "Sr 4d": 8, "the rest": 3}, "other_spins_edge_below_the_valence_band_top_eV": 0.0, "other_spins_edge_above_the_conduction_band_bottom_eV": 0.0, "top_and_bottom_have_opposite_spins": false}, "structure": {"cell": {"a": 9.453, "c": 7.771}, "sites": [["Sr", "3e", 0.3601, 0, 0], ["Sr", "3f", 0.3323, 0, 0.5], ["Sr", "6g", 0.0245, 0.6923, 0.2497], ["Ni", "1a", 0, 0, 0], ["Ni", "2c", 0, 0, 0.3407], ["Ni", "2d", "1/3", "2/3", 0.0966], ["Ni", "2d", "1/3", "2/3", 0.417], ["Ni", "2d", "1/3", "2/3", 0.7467], ["O", "3f", 0.8499, 0, 0.5], ["O", "6g", 0.0134, 0.165, 0.8005], ["O", "6g", 0.1731, 0.5197, 0.2572], ["O", "6g", 0.1818, 0.6733, 0.559], ["O", "6g", 0.1834, 0.6832, 0.9581]], "relaxed_in": "r²SCAN+U (U = 2.4 eV on Ni)", "starting_structure": "a calculated one from the Materials Project"}, "ground_state": {"method": "r²SCAN+U", "program": "our DFT code", "energy_above_hull_meV_per_atom": 0, "magnetic_order": "ferrimagnetic", "kind_of_order_is_decided_in_this_method": false}, "notes_on_the_results": {"notes": ["The remaining notes are on the crystal's structure and ground state.", "The magnetic order is undecided, since the lowest states are too close to rank with confidence."]}, "run_times": {"this_property": ["Our DFT code, r²SCAN+U single point with density of states, 2 runs (48 atoms, 36 k-points, 7×7×7 k-mesh for the density of states, spin-polarised): 14 to 15 min each on 16 vCPUs (AMD EPYC).", "Of these, the runs added for the analysis of the shells (methods run: r²SCAN+U) used 3.6 vCPU-hours.", "Of these, the runs added for the analysis of the band edges (methods run: r²SCAN+U) used 3.9 vCPU-hours.", "A calculation may also rest on runs that weren't added for it."]}}